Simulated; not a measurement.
{"formula": "Ba2PtZn6Al", "space_group": "R-3m", "property": "orbital make-up of the electronic states", "method": {"name": "r²SCAN, with Löwdin's projections of the states", "program": "our DFT code", "known_error": "In our tests on 61 crystals, our DFT code and VASP agreed within 0.05 eV on a centre and 1 point on a share nine times in ten, but another choice of orbitals often changes a share by 10 to 60% of itself, and typically moves a centre by 0.1 eV, or by 0.3 for an early metal's d and 0.7 for a metal's p."}, "notes": ["Our DFT code projects the states on free atoms' orbitals, made orthogonal by Löwdin's method, and our own script averages over energy, so counts and shares are approximate.", "A shell's centre is the mean energy of the middle 80% of its filled states, over all its element's atoms, and its marks are the means around their 10% and 90% points. Its count includes its share of the bonds, so a formally empty shell has one too.", "In our tests against measurement (in arXiv:1505.05245 and arXiv:2007.11150), r²SCAN put the d states of Zn and Cd 1.6 to 3.2 eV too high.", "Energies are from the Fermi level, and states are counted down to −12 eV, or −17 for Ba 5p, Zn 3d and Al 3p. A shell may have gaps between its marks, so its centre is a mean and needn't be a level. Weight in a distant band can pull a mark far out, and the centre too.", "Densities of states are of both spins, and are converged to about 5%, except beside narrow peaks and in dips. Those at the Fermi level are averaged over about 0.1 eV, so beside a steep edge they take in its tail.", "The empty d shell of Ba is projected on for the shares, and not for the counts.", "The d shell of Ba is wide enough to take in part of the neighbours' states, so its weight at the Fermi level can be too high.", "These states are calculated without spin–orbit coupling, which would split Ba 5p and Pt 5d."], "caution": "Some of these results are doubtful; see the notes after them.", "values": {"filled_shells": {"Ba 5p": {"electrons_per_atom": 6.0, "centre_eV": -14.09, "lower_mark_eV": -14.3, "upper_mark_eV": -13.9}, "Pt 5d": {"electrons_per_atom": 9.4, "centre_eV": -3.58, "lower_mark_eV": -5.6, "upper_mark_eV": -2.5}, "Zn 3d": {"electrons_per_atom": 10.0, "centre_eV": -7.52, "lower_mark_eV": -8.0, "upper_mark_eV": -7.1}, "Al 3p": {"electrons_per_atom": 3.6, "centre_eV": -2.62, "lower_mark_eV": -6.8, "upper_mark_eV": -0.5}}, "states_at_the_fermi_level_per_eV_per_atom": 0.43, "mean_states_per_eV_per_atom_in_ranges_from_the_fermi_level": {"−1.5 to 0 eV": 0.38, "−0.3 to 0 eV": 0.45, "0 to 0.3 eV": 0.53, "0 to 1.5 eV": 0.41}, "shares_at_the_fermi_level_percent": {"Ba 5d": 37, "Al 3p": 10, "Pt 5d": 5, "Zn 3d": 1, "the rest": 47}, "states_at_the_fermi_level_per_eV_per_atom_of_its_element": {"Ba 5d": 0.79, "Pt 5d": 0.21, "Zn 3d": 0.008, "Al 3p": 0.41}}, "structure": {"cell": {"a": 6.629, "c": 17.758}, "sites": [["Ba", "6c", 0, 0, 0.206], ["Pt", "3a", 0, 0, 0], ["Zn", "18h", 0.1319, 0.8681, 0.619], ["Al", "3b", 0, 0, 0.5]], "relaxed_in": "r²SCAN", "starting_structure": "a calculated one from the Alexandria database"}, "ground_state": {"method": "r²SCAN", "program": "our DFT code", "energy_above_hull_meV_per_atom": 89, "magnetic_order": "none"}, "notes_on_the_results": {"notes": ["Within 1.5 eV of the Fermi level the density of states, per eV and atom and averaged over about 0.1 eV, is highest (0.64) at −0.30 eV. It stays above half of that from −0.53 to +0.78 eV. Within 1.5 eV of the Fermi level it is lowest (0.23) at −0.60 eV.", "The rest of the states lies in shells that aren't named, such as most elements' outer s, or in no orbital, as between the atoms. At the Fermi level it is so large that the named shells are a poor description. Most metals' empty p shells aren't projected on, so their neighbours' counts and shares take in part of that weight.", "The remaining notes are on the crystal's structure and ground state.", "The crystal's relaxation began in space group C2/m with 10 atoms in the primitive cell, and ended within 0.03 Å of the higher symmetry of space group R-3m."]}, "run_times": {"this_property": ["Our DFT code, r²SCAN single point with density of states, 2 runs (10 atoms, 294 k-points, 1,584-point k-mesh for the density of states): 30 to 66 s each on 16 vCPUs.", "Of these, the runs added for the analysis of the shells (methods run: r²SCAN) used 18 vCPU-minutes.", "Of these, the runs added for the analysis of the Fermi level (methods run: r²SCAN) used 8.0 vCPU-minutes.", "A calculation may also rest on runs that weren't added for it."]}}